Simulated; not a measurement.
{"formula": "LuFe2O4", "space_group": "P2/c", "property": "relaxed structure and ground state", "method": {"name": "MS2", "program": "VASP 6.6.1", "in_general": "The crystal is relaxed with density functional theory in VASP, a plane-wave PAW code, using MS2, a meta-GGA functional, with spin. DFT starts from a learned potential's guess (PET-MAD or PET-OMat) where that lies near the starting structure, and from the starting structure too where the guess goes far. A few collinear magnetic orders are tried wherever a moment survives, and the relaxation keeps the starting symmetry unless such an order lowers it. All this is at 0 K, for perfectly ordered crystals, without zero-point energy, spin–orbit coupling, a Hubbard U or long-range dispersion forces. VASP gives the energies, forces and stresses, and our own optimiser moves the atoms and the cell, with the stress corrected for the finite cutoff. In our tests, runs on one structure settled in states up to 0.17 eV per atom apart, and volumes were up to 8% too small."}, "caution": "Some of these results are doubtful; see the notes after them.", "values": {"volume_Å3_per_atom": 11.99, "density_g_per_cm3": 6.94, "formation_energy_eV_per_atom": -2.075, "band_gap_eV": 0.52, "least_direct_gap_eV": 0.56, "magnetic_order": "antiferromagnetic", "net_spin_moment_μB_per_formula_unit": 0.0, "largest_atomic_spin_moment_μB": 3.49}, "structure": {"cell": {"a": 8.544, "b": 3.449, "c": 5.858, "beta": 103.44}, "sites": [["Lu", "2e", 0, 0.2494, 0.25], ["Fe", "4g", 0.3623, 0.2528, 0.0498], ["O", "4g", 0.1255, 0.2507, 0.9575], ["O", "4g", 0.3819, 0.2433, 0.3945]], "relaxed_in": "MS2", "starting_structure": "a calculated one from the Materials Project", "before_relaxation": {"space_group": "R-3m", "cell": {"a": 3.471, "c": 25.368}, "sites": [["Lu", "3a", 0, 0, 0], ["Fe", "6c", 0, 0, 0.2143], ["O", "6c", 0, 0, 0.1284], ["O", "6c", 0, 0, 0.293]]}}, "notes_on_the_results": {"notes": ["Relaxed LuFe₂O₄: space group P2/c, which is within 0.1 Å of space group C2/m, 14 atoms in the primitive cell, 11.99 Å³ per atom, 6.94 g/cm³", "The crystal began in space group R-3m with 7 atoms in the primitive cell, and lost some of that symmetry.", "Neighbours: Lu has 6 O (2 at 2.22, 2 at 2.23 and 2 at 2.24 Å) [LuO₆ octahedron, angles 79 to 101°]. Fe has 5 O at 1.96 to 2.13 Å [FeO₅ trigonal bipyramid]. O1 has 1 Fe at 1.97 Å and 3 Lu (1 at 2.22, 1 at 2.23 and 1 at 2.24 Å). O2 has 4 Fe (1 at 1.96, 2 at 1.99 and 1 at 2.13 Å). The shortest Fe–Fe distance is 2.91 Å, Lu–Lu 3.40 Å and Lu–Fe 3.56 Å.", "Formation energy: −2.075 eV per atom, from hcp Lu (space group P6_3/mmc), ferromagnetic bcc Fe (space group Im-3m) and O₂ molecules.", "Magnetism: undecided, since the states that were compared may fill their orbitals differently. The results here are for the one that ends lowest, which is antiferromagnetic, with no net moment. Spins are parallel out to 3.07 Å, and opposed in all of the Fe–Fe pairs at 3.09 Å and in none at 3.39 Å. The moments within atomic spheres, whose radii are about 0.4 of each atom's shortest bond and so grow with it, are Fe ±3.49, O2 ±0.12, O1 ±0.08 μB.", "This is the lowest state found from 11 collinear starts. On the structure relaxed from parallel spins, rougher runs with fewer k-points give the states these energies in meV per Fe, by the share of Fe–Fe pairs that are opposed: this order (1/3 at 3.03 Å, 2/3 at 4.59 Å and 2/3 at 6.31 Å), −103; 1/3 at 3.03 Å, 2/3 at 4.59 Å and 1/3 at 6.31 Å, −101; 1/3 at 3.03 Å, all at 4.59 Å and 2/3 at 6.31 Å, −97; 1/3 at 3.03 Å, all at 4.59 Å and 1/3 at 6.31 Å, −96; parallel, 0; all at 3.03 Å, all at 4.59 Å and all at 6.31 Å, +63. With each relaxed and with the full k-points, this state lies 120 meV per Fe below parallel spins. The list leaves out further states, from −73 up. In the list, the states at −97, −96, 0 and +63 are metals.", "This order drops a symmetry axis through the Fe ions, whose partly filled d level can then take a filling of its orbitals that parallel spins may have missed. So its difference from parallel spins may not be a coupling of the spins and isn't counted as one, and the order is in doubt.", "Band gap (MS2): 0.52 eV, indirect. The least direct gap is 0.56 eV. That is in the zone of the magnetic cell, which is twice as large as the crystal's primitive cell and folds its bands."], "on_the_method": {"caveats": ["This order drops a symmetry axis through the Fe ions, whose partly filled d level can then take a filling of its orbitals that parallel spins may have missed. So its difference from parallel spins may not be a coupling of the spins and isn't counted as one, and the order is in doubt."]}}, "run_times": {"this_calculation": ["VASP, MS2 single point, 7 runs (light settings): from 2.7 min (7 atoms, 200 k-points) to 10 min (14 atoms, 100 k-points, spin-polarised) on 4 vCPUs, summing to 42 min.", "VASP, MS2 single point, 12 runs (spin-polarised): from 6.6 min (14 atoms, 100 k-points, light settings) to 95 min (28 atoms, 128 k-points) on 16 vCPUs, summing to 5.4 h.", "The learned potential PET-OMat, finite-difference Hessian to precondition DFT's relaxation, 5 runs: from 9 s (7 atoms) to 11 s (28 atoms) on 4 vCPUs, summing to 50 s.", "VASP, MS2 relaxation, 3 runs (spin-polarised): from 16 min (7 atoms, 338 k-points, 5 steps) to 48 min (14 atoms, 60 k-points, 7 steps) on 16 vCPUs, summing to 1.8 h.", "VASP, MS2 relaxation, 2 runs (spin-polarised): 34 min (14 atoms, 135 k-points, 5 steps) and 1.8 h (28 atoms, 32 k-points, 7 steps) on 32 vCPUs (AMD EPYC).", "VASP, MS2 single point with band energies (28 atoms, 128 k-points, bands at 182 k-points, spin-polarised): 2.2 h on 32 vCPUs (AMD EPYC).", "Together these used 263 vCPU-hours."]}}